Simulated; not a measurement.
{"formula": "LaTeF", "space_group": "P-6m2", "property": "band gap under pressure", "method": {"name": "r²SCAN, from cells of slightly less and more volume with the shape and atoms relaxed, at 0 K", "program": "dft", "known_error": "In our tests of r²SCAN on nine mostly stiff crystals without moments, the gap's dE/d ln V was on average 1.0 eV from the measured one and its dE/dP 7 meV per GPa, though a soft crystal's error per GPa can be many times that."}, "notes": ["The slopes leave out spin–orbit coupling, which can change them.", "The remaining notes are on the crystal's structure and ground state.", "With spin–orbit coupling a gap in r²SCAN is usually too narrow, so it needn't be nearer the real one than the gap without."], "values": {"gap_slope_with_pressure_meV_per_GPa": -23.7, "gap_slope_with_log_volume_eV": 1.73, "least_direct_gap_slope_with_log_volume_eV": 1.73, "hydrostatic_bulk_modulus_GPa": 73.0}, "structure": {"cell": {"a": 4.307, "c": 4.554}, "sites": [["La", "1a", 0, 0, 0], ["Te", "1d", "1/3", "2/3", 0.5], ["F", "1e", "2/3", "1/3", 0]], "relaxed_in": "r²SCAN", "starting_structure": "a calculated one from the Alexandria database"}, "ground_state": {"method": "r²SCAN", "program": "dft", "energy_above_hull_meV_per_atom": 0, "band_gap_eV": 1.06, "band_gap_with_spin_orbit_eV": 0.8, "magnetic_order": "none"}, "notes_on_the_results": {"notes": ["With 2% less and more volume (steps of 0.02 in ln V), and the shape and atoms relaxed, the pressure changes by +1.52 and −1.40 GPa, which is a bulk modulus of 73.0 GPa. Each 1% of volume changes a by 0.29% and c by 0.41%.", "The r²SCAN gap changes by −37 meV when squeezed and by +33 meV when stretched, so dE/d ln V is 1.73 eV and dE/dP is −23.7 meV per GPa.", "The gap stays direct, so the least direct gap has nearly the same slope.", "The remaining notes are on the crystal's structure and ground state.", "At its size, the gap in r²SCAN is typically 20 to 40% too narrow, by our tests, and can be under half the real one."]}, "run_times": {"this_property": ["r²SCAN relaxation in a fixed cell, 5 runs (3 atoms, 648 k-points, 1 step): 5 to 10 s each on 4 vCPUs, summing to 34 s.", "r²SCAN single point with band energies, 3 runs (3 atoms, 135 k-points, bands at 56 k-points): 7 to 10 s each on 4 vCPUs (Intel Xeon), summing to 24 s.", "Together these used 3.9 vCPU-minutes."]}}